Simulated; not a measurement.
{"series": "Adatoms on W(110) with Pt in a quarter of its top layer", "what_changes": "the adatom", "about": "These values are gathered from the members' own records, and the series may have further members that aren't given here. A pair of members is compared in the methods that have both. The methods disagree on it if two put it in opposite orders, each by more than any stated margin, and it's otherwise too close to tell if one is within that margin. Signs are counted likewise. A percentage is null where the mean size is within the margin. Agreement between methods doesn't show that they're right.", "quantities": [{"quantity": "barrier for hopping, in the easiest direction, in eV", "methods_and_checks": ["Plane-wave PAW in the DFT code. Sites and paths were searched on a learned potential that was corrected to each member's first method, and were converged in every semilocal one, while any hybrid's values are single points. A barrier for hopping is the highest saddle on the lowest route that was found from the adatom's lowest site to a copy of it, less that site's energy. On flat faces, mostly of metals, r²SCAN+rVV10's barriers have a median error of 26% against 87 measurements, which misses our mark of 20%. No strained, capped, alloyed or partly covered metal was among them."], "members": [{"member": "Cu", "r²SCAN+rVV10": 0.401, "PBEsol": 0.423, "RPBE": 0.35}, {"member": "Mo", "r²SCAN+rVV10": 1.172, "PBEsol": 1.239, "RPBE": 1.178}, {"member": "Ru", "r²SCAN+rVV10": 1.202, "PBEsol": 1.299, "RPBE": 1.254}, {"member": "W", "r²SCAN+rVV10": 1.386, "PBEsol": 1.445, "RPBE": 1.409}], "agreement": {"margin": 0.02, "all methods": {"on_each_member's_sign": {"agree": 4, "disagree": 0}, "on_each_pair's_order": {"agree": 6, "disagree": 0}}, "PBEsol against r²SCAN+rVV10": {"on_each_member's_sign": {"agree": 4, "disagree": 0}, "on_each_pair's_order": {"agree": 6, "disagree": 0}, "mean_difference": 0.0613, "mean_absolute_difference_as_percent_of_the_mean_size": 5.9, "mean_absolute_difference_in_changes_between_members_as_percent_of_their_mean_size": 7.8}, "RPBE against r²SCAN+rVV10": {"on_each_member's_sign": {"agree": 4, "disagree": 0}, "on_each_pair's_order": {"agree": 6, "disagree": 0}, "mean_difference": 0.0075, "mean_absolute_difference_as_percent_of_the_mean_size": 3.2, "mean_absolute_difference_in_changes_between_members_as_percent_of_their_mean_size": 10.9}}}, {"quantity": "barrier for exchange with a surface atom, in eV", "methods_and_checks": ["Plane-wave PAW in the DFT code. Sites and paths were searched on a learned potential that was corrected to each member's first method, and were converged in every semilocal one, while any hybrid's values are single points. In an exchange the adatom takes a surface atom's place, and that atom becomes the adatom. On flat faces, mostly of metals, r²SCAN+rVV10's barriers have a median error of 26% against 87 measurements, which misses our mark of 20%. No strained, capped, alloyed or partly covered metal was among them."], "members": [{"member": "Cu", "r²SCAN+rVV10": 0.678, "PBEsol": 0.674, "RPBE": 0.437}, {"member": "Mo", "r²SCAN+rVV10": 1.168, "PBEsol": 1.154, "RPBE": 0.939}, {"member": "Ru", "r²SCAN+rVV10": 1.017, "PBEsol": 1.038, "RPBE": 0.85}, {"member": "W", "r²SCAN+rVV10": 1.179, "PBEsol": 1.16, "RPBE": 0.963}], "agreement": {"margin": 0.02, "all methods": {"on_each_member's_sign": {"agree": 4, "disagree": 0}, "on_each_pair's_order": {"agree": 5, "disagree": 0, "too_close_to_tell": 1}}, "PBEsol against r²SCAN+rVV10": {"on_each_member's_sign": {"agree": 4, "disagree": 0}, "on_each_pair's_order": {"agree": 5, "disagree": 0, "too_close_to_tell": 1}, "mean_difference": -0.004, "mean_absolute_difference_as_percent_of_the_mean_size": 1.4, "mean_absolute_difference_in_changes_between_members_as_percent_of_their_mean_size": 7.9}, "RPBE against r²SCAN+rVV10": {"on_each_member's_sign": {"agree": 4, "disagree": 0}, "on_each_pair's_order": {"agree": 5, "disagree": 0, "too_close_to_tell": 1}, "mean_difference": -0.213, "mean_absolute_difference_as_percent_of_the_mean_size": 21.1, "mean_absolute_difference_in_changes_between_members_as_percent_of_their_mean_size": 14.2}}}, {"quantity": "adsorption energy, in eV", "methods_and_checks": ["Plane-wave PAW in the DFT code. Sites and paths were searched on a learned potential that was corrected to each member's first method, and were converged in every semilocal one, while any hybrid's values are single points. An adsorption energy is from the clean slab and the free atom, and is negative where the atom binds. Against 26 measured adsorption energies of metal atoms, nearly all on metals, r²SCAN+rVV10's median error is 26% (0.53 eV; always guessing the measured median gives 15%), and it binds too strongly in 21. That misses our mark of 10%."], "members": [{"member": "Cu", "r²SCAN+rVV10": -3.879, "PBEsol": -3.833, "RPBE": -2.983}, {"member": "Mo", "r²SCAN+rVV10": -5.235, "PBEsol": -6.313, "RPBE": -5.042}, {"member": "Ru", "r²SCAN+rVV10": -6.413, "PBEsol": -7.459, "RPBE": -6.02}, {"member": "W", "r²SCAN+rVV10": -6.972, "PBEsol": -7.811, "RPBE": -6.521}], "agreement": {"margin": 0.02, "all methods": {"on_each_member's_sign": {"agree": 4, "disagree": 0}, "on_each_pair's_order": {"agree": 6, "disagree": 0}}, "PBEsol against r²SCAN+rVV10": {"on_each_member's_sign": {"agree": 4, "disagree": 0}, "on_each_pair's_order": {"agree": 6, "disagree": 0}, "mean_difference": -0.729, "mean_absolute_difference_as_percent_of_the_mean_size": 13.4, "mean_absolute_difference_in_changes_between_members_as_percent_of_their_mean_size": 34.2}, "RPBE against r²SCAN+rVV10": {"on_each_member's_sign": {"agree": 4, "disagree": 0}, "on_each_pair's_order": {"agree": 6, "disagree": 0}, "mean_difference": 0.483, "mean_absolute_difference_as_percent_of_the_mean_size": 8.6, "mean_absolute_difference_in_changes_between_members_as_percent_of_their_mean_size": 20.7}}}]}